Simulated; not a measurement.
{"formula": "BaRhGe", "space_group": "P4/nmm", "property": "optical response and colour of a metal", "method": {"name": "r²SCAN+rVV10", "program": "dft", "known_error": "In our tests on 21 metals, its reflectance near 633 nm missed the measured one by 4 percentage points in the median, but by 19 to 28 in copper, TiN and AuAl₂, and in an earlier test by 38 in VN."}, "notes": ["The spectrum is that of independent particles, without local fields or spin–orbit coupling. The free electrons' damping isn't calculated, but taken as 0.1 eV. The transitions between bands are smeared by 0.1 eV, and their lifetimes, which would smooth peaks and dips, are left out.", "A reflectance is a flat surface's at normal incidence, and the colour is that of its mirror reflection in daylight. They and ε are means over polarisations. The film is free-standing and has that mean ε, and the sunlight is AM1.5G. The sphere is far smaller than the wavelength, and a value for a range is a mean over photon energy. The dip is the lowest clear local minimum from 390 to 750 nm, and its place is only rough.", "These are the figures of the magnetic order that is given, and can change much with that order. The plasma energy and colour can be far off if the moments are false. Local fields would change ε most for light polarised perpendicular to its layers.", "The lowest plasmon is taken as the first energy at which ε₁ rises through zero with an ε₂ under 2, or under 5 if that zero is sharp. The strongest peak of energy loss can lie far higher. Over 8 eV ε₁ often grazes zero, so the plasmon can be many eV wide, and another zero could have counted. Its energy hasn't been tested against measurement.", "The remaining notes are on the crystal's structure and ground state.", "r²SCAN+rVV10 can give a metal moments that are too large, or that the real one lacks, and can choose the wrong order."], "caution": "The crystal's structure or ground state is in some doubt; see the notes after the results.", "values": {"unscreened_plasma_energy_of_free_electrons_eV": 2.47, "least_unscreened_plasma_energy_over_polarisations_eV": 1.63, "polarisation_of_plasmon_and_onset": "across c", "lowest_plasmon_eV": 10.51, "interband_onset_eV": null, "reflectance_percent": {"450 nm": 37, "550 nm": 36, "633 nm": 46, "650 nm": 48}, "permittivity_at_633_nm": {"ε1": -0.86, "ε2": 9.7}, "dip_in_reflectance": {"wavelength_nm": 500, "reflectance_percent": 30}, "interband_ε2": {"0.5 eV": 15, "0.75 eV": 22, "1 eV": 24, "1.25 eV": 23, "1.5 eV": 18, "2 eV": 9.1, "3 eV": 12, "5 eV": 4.2}, "plasmonic_quality_−ε1/ε2_at_633_nm": 0.09, "colour_CIELAB": {"L*": 67, "a*": 11, "b*": 0, "C*": 11}, "sunlight_absorbed_by_an_opaque_piece_percent": 53, "daylight_through_a_10_nm_film_percent": 45, "width_of_hyperbolic_range_eV": 0.0, "absorption_of_a_small_sphere_in_water_um2_per_um3": {"400 to 700 nm": 20, "700 to 1350 nm": 6.7}, "mean_interband_ε2_from_800_to_2500_nm": 21}, "structure": {"origin_choice": 2, "cell": {"a": 4.183, "c": 9.678}, "sites": [["Ba", "2c", 0.25, 0.25, 0.2942], ["Rh", "2a", 0.75, 0.25, 0], ["Ge", "2c", 0.25, 0.25, 0.8684]], "relaxed_in": "r²SCAN+rVV10", "starting_structure": "a calculated one from the Open Quantum Materials Database"}, "ground_state": {"method": "r²SCAN+rVV10", "program": "dft", "energy_above_hull_meV_per_atom": 0, "magnetic_order": "ferromagnetic", "kind_of_order_is_decided_in_this_method": false}, "notes_on_the_results": {"notes": ["The free electrons' plasma energy is 2.47 eV (2.8 across c and 1.6 along c). The plasmon is given for light polarised across c, where the crystal conducts best. That polarisation's ε₁ first rises through zero at 0.58 eV, but with an ε₂ of 18 that is too damped to count as a plasmon. The lowest zero that is sharp, or has little loss, is the plasmon at 10.51 eV. By axis, the lowest plasmons are: none under 8 eV (a zero at 0.58 eV is too damped) across c and 7.20 eV (a zero at 0.26 eV is too damped) along c.", "Up to 8 eV, the mean ε₂ of the transitions between bands has local peaks of 25 at 1.1 eV and 13 at 2.9 eV. For light polarised across c, the ε₂ of the transitions between bands is already over 1 at 0.3 eV, the lowest energy that is looked at, so no onset is given. A clear window, in which it stays under 1 just above the plasmon, is looked for only where the plasmon lies under 5 eV.", "At 633 nm, by axis, ε is 0.22 + 12i across c and −3.0 + 5.9i along c. Depending on the polarisation, it reflects 44% across c and 48% along c, a contrast of 4 points.", "Between 0.5 and 5 eV, a small sphere of it in water absorbs with its most prominent peak at 2.08 eV, where its cross-section for each volume is 25 μm² per μm³ and ε is −1.9 + 4.6i for the polarisation that absorbs most. By 5 eV that cross-section has risen further, to 65. The sphere's plasmon needs ε₁ near −3.5 and a small ε₂.", "From 2.93 eV to 4.91 eV, ε₁ is negative for one polarisation and positive for another, and that is the widest of several such stretches. But to count as hyperbolic it has to be larger in size than ε₂ in both, and no such range is 0.05 eV wide. Within that stretch it comes nearest at 4.04 eV, where ε is −2.4 + 4.9i across c and 3.9 + 6.1i along c.", "The remaining notes are on the crystal's structure and ground state.", "The magnetic order is undecided, since a rougher run with opposed spins, which are slight within the atomic spheres, ended near or below parallel spins and wasn't followed up."]}, "run_times": {"this_property": ["r²SCAN+rVV10 single point with independent-particle optics (6 atoms, 576 k-points, 67 empty bands, spin-polarised): 17 min on 4 vCPUs (AMD EPYC)."]}}